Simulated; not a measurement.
{"formula": "Co2VGe", "space_group": "Fm-3m", "property": "optical response and colour of a metal", "method": {"name": "r²SCAN", "program": "dft", "known_error": "In our tests on 21 metals, its reflectance near 633 nm missed the measured one by 4 percentage points in the median, but by 19 to 28 in copper, TiN and AuAl₂, and in an earlier test by 38 in VN."}, "notes": ["The spectrum is that of independent particles, without local fields or spin–orbit coupling. The free electrons' damping isn't calculated, but taken as 0.1 eV. The transitions between bands are smeared by 0.1 eV, and their lifetimes, which would smooth peaks and dips, are left out.", "A reflectance is a flat surface's at normal incidence, and the colour is that of its mirror reflection in daylight. They and ε are means over polarisations. The film is free-standing and has that mean ε, and the sunlight is AM1.5G. The sphere is far smaller than the wavelength, and a value for a range is a mean over photon energy.", "These are the figures of the magnetic order that is given, and can change much with that order. The plasma energy and colour can be far off if the moments are false.", "The lowest plasmon is taken as the first energy at which ε₁ rises through zero with an ε₂ under 2, or under 5 if that zero is sharp. The strongest peak of energy loss can lie far higher. Over 8 eV ε₁ often grazes zero, so the plasmon can be many eV wide, and another zero could have counted. Its energy hasn't been tested against measurement.", "The remaining notes are on the crystal's structure and ground state.", "r²SCAN puts the magnetic metals Cr, Fe and Co too low in energy beside many of their compounds, so one that has been made can seem unstable, most of all where that element is among its competing phases.", "r²SCAN can give a metal moments that are too large, or that the real one lacks, and can choose the wrong order."], "structure": {"cell": {"a": 5.724}, "sites": [["Co", "8c", 0.25, 0.25, 0.25], ["V", "4a", 0, 0, 0], ["Ge", "4b", 0.5, 0.5, 0.5]], "relaxed_in": "r²SCAN", "starting_structure": "a calculated one from the Materials Project"}, "values": {"unscreened_plasma_energy_of_free_electrons_eV": 3.22, "lowest_plasmon_eV": 21.18, "interband_onset_eV": null, "reflectance_percent": {"450 nm": 65, "550 nm": 57, "633 nm": 48, "650 nm": 48}, "permittivity_at_633_nm": {"ε1": 26, "ε2": 13}, "interband_ε2": {"0.5 eV": 17, "0.75 eV": 14, "1 eV": 13, "1.25 eV": 11, "1.5 eV": 11, "2 eV": 13, "3 eV": 33, "5 eV": 8.0}, "colour_CIELAB": {"L*": 79, "a*": -4, "b*": -8, "C*": 9}, "sunlight_absorbed_by_an_opaque_piece_percent": 49, "daylight_through_a_10_nm_film_percent": 13, "absorption_of_a_small_sphere_in_water_um2_per_um3": {"400 to 700 nm": 4.8, "700 to 1350 nm": 3.1}, "mean_interband_ε2_from_800_to_2500_nm": 13}, "ground_state": {"method": "r²SCAN", "program": "dft", "energy_above_hull_meV_per_atom": 37, "magnetic_order": "ferromagnetic"}, "notes_on_the_results": {"notes": ["The mean ε₁ first rises through zero at 0.68 eV, but with an ε₂ of 20 that is too damped to count as a plasmon. The lowest zero that is sharp, or has little loss, is the plasmon at 21.18 eV.", "Up to 8 eV, the mean ε₂ of the transitions between bands has local peaks of 47 at 2.6 eV and 10 at 5.4 eV. It is already over 1 at 0.3 eV, the lowest energy that is looked at, so no onset is given. A clear window, in which it stays under 1 just above the plasmon, is looked for only where the plasmon lies under 5 eV.", "Between 0.5 and 5 eV, a small sphere of it in water absorbs with its most prominent peak at 4.92 eV, where its cross-section for each volume is 61 μm² per μm³ and ε is −1.4 + 8.0i. The sphere's plasmon needs ε₁ near −3.5 and a small ε₂."]}, "run_times": {"this_property": ["r²SCAN single point with independent-particle optics (4 atoms, 17×17×17 k-mesh, 64 bands, k·p interpolation between the k-points, spin-polarised): 74 s on 4 vCPUs (AMD EPYC)."]}}